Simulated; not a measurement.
{"formula": "Cs2NaDyBr6", "space_group": "Fm-3m", "property": "band gap", "method": {"name": "HSE06, without phonons or spin–orbit coupling", "program": "our DFT code"}, "notes": ["Real 4f levels can lie within the gap, and absorb light below it.", "The remaining notes are on the crystal's structure and ground state.", "Dy is calculated as trivalent, with its 4f electrons held in the core, so their moment and levels are left out. Its PAW file is pslibrary's, regenerated with an added f projector that was set by agreement with VASP."], "values": {"band_gap_eV": 5.54, "gap_type": "direct", "valence_top_at": "Γ", "conduction_bottom_at": "Γ", "least_direct_gap_eV": 5.54}, "structure": {"cell": {"a": 11.203}, "sites": [["Cs", "8c", 0.25, 0.25, 0.25], ["Na", "4a", 0, 0, 0], ["Dy", "4b", 0.5, 0.5, 0.5], ["Br", "24e", 0.2534, 0, 0]], "relaxed_in": "r²SCAN+rVV10", "starting_structure": "a calculated one from the Open Quantum Materials Database"}, "ground_state": {"method": "r²SCAN+rVV10", "program": "our DFT code", "energy_above_hull_meV_per_atom": 0, "band_gap_eV": 4.8, "magnetic_order_without_4f_moments": "none"}, "notes_on_the_results": {"on_the_method": {"known_error": "In our tests on ten ionic halides to which it gave 4 to 6 eV, HSE06 was 1.1 to 2.6 eV narrower than the measured band gap."}}, "run_times": {"this_property": ["Our DFT code, HSE06 single point with band energies (10 atoms, 16 k-points, bands at 2 k-points): 38 s on 16 vCPUs (Intel Xeon)."]}}